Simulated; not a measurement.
{"formula": "ZrCoSb", "space_group": "F-43m", "property": "the elastic constants, and the bulk, shear and Young's moduli", "method": {"name": "small strains, starting from the crystal as relaxed in rVV10", "program": "VASP 6.6.1", "run_in": "rVV10", "as_run": ["VASP strained the relaxed crystal, in rVV10."], "in_general": "The cell is strained slightly along each independent direction, its atoms are relaxed, and the elastic constants are read from the stresses, in the ground state's own method and magnetic order. The moduli are Hill's means for a dense polycrystal at 0 K. They say how a perfect crystal gives at first, and nothing of when it yields or breaks. Our DFT code, VASP or ABINIT gives the forces and stresses, and our own scripts fit the constants to them. Outside our DFT code they also relax the atoms, and they correct VASP's stress for its cutoff."}, "notes": ["VASP strained the relaxed crystal, in rVV10."], "values": {"bulk_modulus_in_GPa": 130, "shear_modulus_in_GPa": 74, "Young's_modulus_in_GPa": 187}, "structure": {"cell": {"a": 6.147}, "sites": [["Zr", "4a", 0, 0, 0], ["Co", "4c", 0.25, 0.25, 0.25], ["Sb", "4b", 0.5, 0.5, 0.5]], "relaxed_in": "rVV10", "starting_structure": "a calculated one from the Open Quantum Materials Database"}, "notes_on_the_results": {"notes": ["Elastic constants in GPa (atoms relaxed under strains of about 1%): C₁₁ = 251, C₁₂ = 68.7, C₄₄ = 64.5.", "A polycrystal, by Hill's mean: bulk modulus 130 GPa, shear modulus 74.1 GPa, Young's modulus 187 GPa, Poisson's ratio 0.26."]}, "run_times": {"this_calculation": ["The learned potential PET-OMat, finite-difference Hessian to precondition DFT's relaxation, 2 runs (3 atoms): 7 to 8 s each on 4 vCPUs (Intel Xeon).", "VASP, rVV10 relaxation in a fixed cell for the elastic constants, 2 runs (3 atoms, 7×7×7 k-mesh): 69 s (2 steps) and 99 s (3 steps) on 16 vCPUs.", "Together these used 46 vCPU-minutes."]}}